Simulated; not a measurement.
{"formula": "HfNiPdZn", "space_group": "F-43m", "property": "Bader charges", "method": {"name": "r²SCAN, with Bader's analysis of the density", "program": "our DFT code", "known_error": "In our tests on over 100 crystals, our DFT code's and VASP's mean charges of an element differed by 0.01 e in the median, and by about 0.3 e at most, in perchlorates, where our DFT code's match a calculation with all the electrons."}, "notes": ["A Bader charge is not an oxidation state: in a salt it's usually smaller, and in an alloy it also counts how the atoms share the space.", "Our own script averages the atoms' charges, and gives any maximum of the density on a bond between two like atoms of a non-metal or metalloid to those atoms.", "Electrons between the atoms, as in an electride, count as an atom's unless the density has a maximum there.", "The values leave out spin–orbit coupling."], "structure": {"cell": {"a": 6.198}, "sites": [["Hf", "4a", 0, 0, 0], ["Ni", "4c", 0.25, 0.25, 0.25], ["Pd", "4d", 0.75, 0.75, 0.75], ["Zn", "4b", 0.5, 0.5, 0.5]], "relaxed_in": "r²SCAN", "starting_structure": "a calculated one from the Open Quantum Materials Database"}, "values": {"mean_charges_e": {"Hf": 1.7, "Ni": -0.7, "Pd": -1.11, "Zn": 0.11}, "mean_basin_volumes_Å3": {"Hf": 12.8, "Ni": 15.0, "Pd": 18.8, "Zn": 13.0}}, "ground_state": {"method": "r²SCAN", "program": "our DFT code", "energy_above_hull_meV_per_atom": 60, "magnetic_order": "none"}, "run_times": {"this_property": ["Our DFT code, r²SCAN single point with Bader charges (4 atoms, 15×15×15 k-mesh): 20 s on 4 vCPUs (AMD EPYC)."]}}